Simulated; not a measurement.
{"series": "Core levels after a step on α-cristobalite SiO₂(101) with 4.9 single silanols per nm²: first M(C₅H₅)₂ binds at O–H and loses Cp as CpH; and in this step O₃ adds across a C–C bond of the grafted group's Cp", "what_changes": "the central atom M", "about": "These values are gathered from the members' own records, and the series may have further members that aren't given here. A pair of members is compared in the methods that have both. The methods disagree on it if two put it in opposite orders, each by more than any stated margin, and it's otherwise too close to tell if one is within that margin. Signs are counted likewise. A percentage is null where the mean size is within the margin. Agreement between methods doesn't show that they're right.", "quantities": [{"quantity": "O 1s binding energy from the clean face's vacuum level, in eV", "methods_and_checks": ["Plane-wave PAW DFT in VASP 6.6.1, as the difference of total energies with and without a core hole, corrected on a surface for the hole's periodic images. Each functional takes the same structure, which r²SCAN+rVV10 in our DFT code relaxed, mostly from a learned potential's proposal. Each element's binding energies are tied to one measured line, so the functionals' agreement on their size shows little, and it's their changes between members that test them. The runs have a frozen core, and on our test molecules r²SCAN's 2p shifts of Al, Si, P and S were on average 6 to 7% larger than all-electron PySCF's, by up to 0.6 eV, and some metals' were off by as large a share or more. A small shift whose initial- and final-state parts nearly cancel can be off by a larger one. A member with unlike atoms of an element gives the sort that its note names. Unless the quantity names an element, that atom can be of another element from one member to the next, as the one that binds comes first. Outside metals each face has its own zero, its vacuum level, so a change of binding energy between faces includes that of their potentials, and spectra wouldn't show it as it stands. Members can differ in their site and coverage, and their own records have the known errors."], "members": [{"member": "Fe", "note": "1s of O in C5H5FeO3, bonded to O and C; its own record has a doubt; its sort is unchecked against measurements. Its energy was slow to settle, probably as electrons drifted into a level that the hole pulls down, so every functional's value may include some or all of that transfer.", "HSE06": 539.22, "PBEsol": 539.24}, {"member": "Mg", "note": "1s of O in C5H5MgO3, bonded to O, C and Mg; its own record has a doubt; its sort is unchecked against measurements. Its energy was slow to settle, probably as electrons drifted into a level that the hole pulls down, so every functional's value may include some or all of that transfer.", "HSE06": 539.42, "PBEsol": 539.22}, {"member": "Ru", "note": "1s of O in C5H5O3Ru, bonded to O and C; its sort is unchecked against measurements", "r²SCAN": 539.11, "HSE06": 539.3, "PBEsol": 539.12}]}, {"quantity": "C 1s binding energy from the clean face's vacuum level, in eV", "methods_and_checks": ["Plane-wave PAW DFT in VASP 6.6.1, as the difference of total energies with and without a core hole, corrected on a surface for the hole's periodic images. Each functional takes the same structure, which r²SCAN+rVV10 in our DFT code relaxed, mostly from a learned potential's proposal. Each element's binding energies are tied to one measured line, so the functionals' agreement on their size shows little, and it's their changes between members that test them. The runs have a frozen core, and on our test molecules r²SCAN's 2p shifts of Al, Si, P and S were on average 6 to 7% larger than all-electron PySCF's, by up to 0.6 eV, and some metals' were off by as large a share or more. A small shift whose initial- and final-state parts nearly cancel can be off by a larger one. A member with unlike atoms of an element gives the sort that its note names. Unless the quantity names an element, that atom can be of another element from one member to the next, as the one that binds comes first. Outside metals each face has its own zero, its vacuum level, so a change of binding energy between faces includes that of their potentials, and spectra wouldn't show it as it stands. Members can differ in their site and coverage, and their own records have the known errors."], "members": [{"member": "Fe", "note": "1s of C in C5H5FeO3, bonded to H, O and 2 C; its own record has a doubt; its sort is unchecked against measurements. Its energy was slow to settle, probably as electrons drifted into a level that the hole pulls down, so every functional's value may include some or all of that transfer.", "r²SCAN": 292.0, "HSE06": 292.17, "PBEsol": 292.05}, {"member": "Mg", "note": "1s of C in C5H5MgO3, bonded to H, 2 C and Mg; its own record has a doubt; its sort is unchecked against measurements", "r²SCAN": 289.12, "HSE06": 289.12, "PBEsol": 289.32}, {"member": "Ru", "note": "1s of C in C5H5O3Ru, bonded to H, O and 2 C; its sort is unchecked against measurements", "r²SCAN": 292.02, "HSE06": 292.21, "PBEsol": 292.0}], "agreement": {"margin": 0.1, "all methods": {"on_each_member's_sign": {"agree": 3, "disagree": 0}, "on_each_pair's_order": {"agree": 2, "disagree": 0, "too_close_to_tell": 1}}, "HSE06 against r²SCAN": {"on_each_member's_sign": {"agree": 3, "disagree": 0}, "on_each_pair's_order": {"agree": 2, "disagree": 0, "too_close_to_tell": 1}, "mean_difference": 0.12, "mean_absolute_difference_as_percent_of_the_mean_size": 0.0, "mean_absolute_difference_in_changes_between_members_as_percent_of_their_mean_size": 6.6}, "PBEsol against r²SCAN": {"on_each_member's_sign": {"agree": 3, "disagree": 0}, "on_each_pair's_order": {"agree": 2, "disagree": 0, "too_close_to_tell": 1}, "mean_difference": 0.0767, "mean_absolute_difference_as_percent_of_the_mean_size": 0.0, "mean_absolute_difference_in_changes_between_members_as_percent_of_their_mean_size": 7.6}}}, {"quantity": "shift from the substrate's own line, of a surface atom that the species has changed, in eV", "methods_and_checks": ["Plane-wave PAW DFT in VASP 6.6.1, as the difference of total energies with and without a core hole, corrected on a surface for the hole's periodic images. Each functional takes the same structure, which r²SCAN+rVV10 in our DFT code relaxed, mostly from a learned potential's proposal. Each element's binding energies are tied to one measured line, so the functionals' agreement on their size shows little, and it's their changes between members that test them. The runs have a frozen core, and on our test molecules r²SCAN's 2p shifts of Al, Si, P and S were on average 6 to 7% larger than all-electron PySCF's, by up to 0.6 eV, and some metals' were off by as large a share or more. A small shift whose initial- and final-state parts nearly cancel can be off by a larger one. A member with unlike atoms of an element gives the sort that its note names. Unless the quantity names an element, that atom can be of another element from one member to the next, as the one that binds comes first. Outside metals each face has its own zero, its vacuum level, so a change of binding energy between faces includes that of their potentials, and spectra wouldn't show it as it stands. Members can differ in their site and coverage, and their own records have the known errors."], "members": [{"member": "Fe", "note": "1s of surface O bonded to Si, and to Fe of the species; its own record has a doubt; its sort is unchecked against measurements. Its energy was slow to settle, probably as electrons drifted into a level that the hole pulls down, so every functional's value may include some or all of that transfer.", "r²SCAN": -1.78, "HSE06": -1.85, "PBEsol": -1.58}, {"member": "Mg", "note": "1s of surface O bonded to Si, and to Mg of the species; its own record has a doubt; its sort is unchecked against measurements", "r²SCAN": -2.41, "HSE06": -2.46, "PBEsol": -2.32}, {"member": "Ru", "note": "1s of surface O bonded to Si, and to Ru of the species; its sort is unchecked against measurements", "r²SCAN": -1.82, "HSE06": -1.87, "PBEsol": -1.63}], "agreement": {"margin": 0.1, "all methods": {"on_each_member's_sign": {"agree": 3, "disagree": 0}, "on_each_pair's_order": {"agree": 2, "disagree": 0, "too_close_to_tell": 1}}, "HSE06 against r²SCAN": {"on_each_member's_sign": {"agree": 3, "disagree": 0}, "on_each_pair's_order": {"agree": 2, "disagree": 0, "too_close_to_tell": 1}, "mean_difference": -0.0567, "mean_absolute_difference_as_percent_of_the_mean_size": 2.8, "mean_absolute_difference_in_changes_between_members_as_percent_of_their_mean_size": 3.2}, "PBEsol against r²SCAN": {"on_each_member's_sign": {"agree": 3, "disagree": 0}, "on_each_pair's_order": {"agree": 2, "disagree": 0, "too_close_to_tell": 1}, "mean_difference": 0.16, "mean_absolute_difference_as_percent_of_the_mean_size": 8.0, "mean_absolute_difference_in_changes_between_members_as_percent_of_their_mean_size": 17.5}}}]}